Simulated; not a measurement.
{"material": "amorphous SiO₂/largely crystalline HfO₂ with an oxide layer of 50% Li and 50% Nb", "family": "dipole layers between amorphous silica and largely crystalline hafnia", "design": {"dopant": "Li", "codopant": "Nb", "share": 50}, "added_cations_1e14_per_cm2": {"Li": 3.63, "Nb": 3.63}, "method": "Learned potentials made this structure. NEP89 quenched the two films, and PET-MAD relaxed them, and then, with every mass set to 25 u, melted the middle of the stack at 5000 K, held it at 3200 K for 4.5 ps, cooled it to 1400 K in 9 ps and then to 100 K, and relaxed it. r²SCAN in our DFT code at 500 eV (PAW, Γ point, dipole correction) then relaxed it for up to 12 steps, towards 0.12 eV/Å. Atoms tagged 0 stayed where the potentials put them, and those tagged 2 moved as one body. The undoped stacks' and crystalline oxides' values were calculated beforehand in our DFT code, with the same PAW files. A threshold shift is the vacuum step of a blank, which is the same stack with a layer of HfO₂, less this stack's.", "check_against_measurements": {"summary": "This method missed its check against measured shifts twice. At first, against the stack with no layer, only three of La, Al, Y, Mg and Sc had the right sign, where four were asked. The blank was brought in after that, and Ti, Ta, Sr and three lanthanides were tried, the last with Y standing in for them in the melt. Differences between layers were then 0.32 V off (root mean square), where 0.25 was allowed and predicting no change gives 0.44. Against the blank, ten of the 11 shifts were too negative, and two of the three measured as positive weren't reproduced. The most negative shift was about twice the largest reported for it, and for the four new elements with negative measured shifts, differences were no better than predicting none. So the check supports a large change's direction, and not its size. Most measured doses are unknown, and two values are inferred from abstracts. The other elements, and the gap, thickness and energy, are unchecked.", "properties": {"threshold shift": {"bar": "missed, with differences between layers 0.32 V off, where 0.25 was allowed and predicting no change gives 0.44, and two of three measured positive shifts not reproduced", "least_change_taken_as_resolved": "0.75 V"}}}, "limits": "There is no silicon channel, gate metal or fixed charge, and the layer was put at the interface by hand. The potentials have no explicit long-range electrostatics. PET-MAD's energies favour large dipoles more than r²SCAN's do, so it probably exaggerates differences between layers. The slab's free faces can set its gap. The melt's height is fixed by an assumed volume for each oxide, which the added thickness mostly repeats.", "zero_of_the_shifts": "The blank only adds HfO₂ to HfO₂, which should shift nothing, yet its vacuum step lies 0.26 ± 0.05 V from that of the stack with no layer, for an unknown cause. So the zero of these shifts is unsure by about that much, and those from the blank were mostly more negative than the measured ones.", "cells": 125, "threshold_shift_V": {"mean": -0.575, "standard_error": 0.079}, "added_thickness_angstrom": {"mean": 2.136, "standard_error": 0.026}, "slab_gap_r2SCAN_plus_HSE06_opening_eV": {"mean": 4.291, "standard_error": 0.046}, "energy_per_cation_from_crystalline_oxide_eV": {"mean": -0.402, "standard_error": 0.033}, "single_cells_shifts_V": [0.05, -1.44, -1.39, -1.09, -2.43, 1.07, -0.05, -1.08, -0.06, -1.28, -0.39, -1.1, -1.28, -0.56, -0.38, -0.84, -1.22, -1.12, 0.11, -1.33, -0.89, -3.01, 0.48, 0.12, -2.43, -0.77, -0.89, -0.2, 1.2, -2.06, -0.5, -0.53, -0.13, -2.38, -0.04, 0.57, -0.55, -0.7, 0.33, -0.3, 0.05, -1.13, 0.11, -1.09, 0.1, -0.25, -0.02, -1.62, -0.68, -0.5, -0.59, -0.53, -0.08, -0.54, -1.66, -1.1, -0.23, -2.04, -0.17, -0.71, 1.27, -2.26, -1.02, -2.18, 0.11, -0.59, -2.44, 0.06, 0.48, 0.24, 0.77, 0.26, 0.18, -1.1, -1.16, -0.83, -1.24, -1.5, -0.38, 0.63, -1.52, -1.0, -0.46, -0.12, -0.24, -1.49, -1.86, 0.41, -0.76, 0.07, 1.08, 0.31, -0.56, -2.06, -0.22, -0.87, -0.51, -0.83, -0.96, 0.46, 0.67, 0.33, -0.74, -0.13, -0.95, 0.19, -0.23, 0.21, -1.85, 0.68, 0.32, -0.18, -0.67, 0.23, -1.45, -1.92, 0.59, 0.88, 0.82, -0.87, -1.92, -1.69, -0.73, -0.18, -0.32], "report": "Means over 125 cells, each ± its standard error. Learned potentials melted, quenched and relaxed them, and r²SCAN relaxed their middles further.\nLeft out: 3 because an atom of the melt reached an outer face.\nThreshold shift from the blank: −0.58 ± 0.08 V. Single cells scatter by 0.88 V, with quartiles of −1.10, −0.53 and +0.07 V.\nThat is a dipole of −0.21 ± 0.03 D for each added cation, counted positive where the hafnia's side is positive.\nFrom the stack with no layer, the shift would be −0.32 ± 0.08 V. The check against measurements didn't settle which zero is better.\nFormal ionic charges on the same atoms, with no electronic screening, would give −1.30 ± 0.33 V from the blank.\nIn 4 of the cells, HSE06 at fixed atoms moves the shift by −0.04 ± 0.01 V. That isn't included.\nNo measured shift was compared for Li.\nNo measured shift was compared for Nb.\nLi: effective coordination number 3.1, with Li–O bonds of 1.96 Å. Of its oxygens, 44% also bind Si and 54% Hf. Its depths have a standard deviation of 2.5 Å.\nNb: effective coordination number 4.6, with Nb–O bonds of 1.92 Å. Of its oxygens, 29% also bind Si and 61% Hf. Its depths have a standard deviation of 1.6 Å.\nAgainst the stack with no layer, Si–O–Si bridges change by −1.1 ± 0.2 a cell, and oxygens on just one Si by +2.3 ± 0.4. Against the blank, whose HfO₂ itself opens about two bridges, they change by +1.0 ± 0.2 and −1.8 ± 0.4.\nThickness added to the stack with no layer: +2.14 ± 0.03 Å. The melt was held 2.06 Å taller, by an assumed 28.4 Å³ for each added cation with its oxygen, so this thickness mostly repeats an input.\nGap of the whole slab: 4.29 ± 0.05 eV, against 5.10 in the blank. It is r²SCAN's mean of 3.19 eV, plus the 1.10 eV that HSE06 adds in 4 of the cells.\nIn r²SCAN the highest filled state lies 94% on O, with 38% in the two unmelted outer layers. In r²SCAN the lowest empty state lies 61% on Nb, 32% on O, with 2% in the two unmelted outer layers. A state's shares are as our DFT code divides it among the atoms, and another division would give other shares.\nEnergy to take in a cation from Li₂O (space group 225, relaxed in r²SCAN in VASP) and Nb₂O₅ (space group 15, relaxed in r²SCAN in VASP): −0.40 ± 0.03 eV. It includes what the fast quench leaves in the glass.\nr²SCAN's root mean square force on the melted atoms was 0.21 eV/Å before it relaxed them. The largest force left in a cell has a median of 0.10 eV/Å, and is at most 0.93.", "run_times": ["melt and quench of 2 cells with the learned potential PET-MAD, 64 runs (164 atoms): 2,127 to 5,883 s each on 4 vCPUs (AMD EPYC, Intel Xeon).", "r²SCAN relaxation in our DFT code, 125 runs (164 atoms): 100 to 627 s each on 16 vCPUs (AMD EPYC, Intel Xeon).", "HSE06 single point in our DFT code, 4 runs (164 atoms): 667 to 823 s each on 16 vCPUs (AMD EPYC, Intel Xeon)."]}